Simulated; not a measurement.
{"formula": "Y2MnNi3P4", "space_group": "P-4m2", "property": "orbital make-up of the electronic states", "method": {"name": "r²SCAN, with Löwdin's projections of the states", "program": "our DFT code", "known_error": "In our tests on 61 crystals, our DFT code and VASP agreed within 0.05 eV on a centre and 1 point on a share nine times in ten, but another choice of orbitals often changes a share by 10 to 60% of itself, and typically moves a centre by 0.1 eV, or by 0.3 for an early metal's d and 0.7 for a metal's p."}, "notes": ["Our DFT code projects the states on free atoms' orbitals, made orthogonal by Löwdin's method, and our own script averages over energy, so counts and shares are approximate.", "A shell's centre is the mean energy of the middle 80% of its filled states, over all its element's atoms, and its marks are the means around their 10% and 90% points. Its count includes its share of the bonds, so a formally empty shell has one too.", "Energies are from the Fermi level, and states are counted down to −12 eV, or −17 for Y 4d and P 3p. A shell may have gaps between its marks, so its centre is a mean and needn't be a level. Weight in a distant band can pull a mark far out, and the centre too.", "Densities of states are of both spins, and are converged to about 5%, except beside narrow peaks and in dips. Those at the Fermi level are averaged over about 0.1 eV, so beside a steep edge they take in its tail.", "The rest of the states lies in shells that aren't named, such as most elements' outer s, or in no orbital, as between the atoms. Most metals' empty p shells aren't projected on, so their neighbours' counts and shares take in part of that weight.", "The d shell of Y is wide enough to take in part of the neighbours' states, so its weight in the filled states and at the Fermi level can be too high.", "The remaining notes are on the crystal's structure and ground state.", "r²SCAN can give a metal moments that are too large, or that the real one lacks, and can choose the wrong order."], "structure": {"cell": {"a": 3.985, "c": 9.243}, "sites": [["Y", "2g", 0, 0.5, 0.2617], ["Mn", "1a", 0, 0, 0], ["Ni", "1b", 0.5, 0.5, 0], ["Ni", "2g", 0, 0.5, 0.6125], ["P", "1c", 0.5, 0.5, 0.5], ["P", "1d", 0, 0, 0.5], ["P", "2g", 0, 0.5, 0.8608]], "relaxed_in": "r²SCAN", "starting_structure": "a calculated one from the Alexandria database"}, "values": {"filled_shells": {"Y 4d": {"electrons_per_atom": 2.3, "centre_eV": null, "lower_mark_eV": null, "upper_mark_eV": -0.8}, "Mn 3d": {"electrons_per_atom": 5.8, "centre_eV": -2.83, "lower_mark_eV": -5.1, "upper_mark_eV": -0.8}, "Ni 3d": {"electrons_per_atom": 8.9, "centre_eV": -2.75, "lower_mark_eV": -5.0, "upper_mark_eV": -1.2}, "P 3p": {"electrons_per_atom": 3.8, "centre_eV": -4.85, "lower_mark_eV": -7.3, "upper_mark_eV": -1.6}}, "states_at_the_fermi_level_per_eV_per_atom": 0.32, "mean_states_per_eV_per_atom_in_ranges_from_the_fermi_level": {"−1.5 to 0 eV": 0.52, "−0.3 to 0 eV": 0.34, "0 to 0.3 eV": 0.33, "0 to 1.5 eV": 0.43}, "shares_at_the_fermi_level_percent": {"Ni 3d": 37, "P 3p": 24, "Mn 3d": 17, "Y 4d": 12, "the rest": 11}, "states_at_the_fermi_level_per_eV_per_atom_of_its_element": {"Y 4d": 0.19, "Mn 3d": 0.55, "Ni 3d": 0.4, "P 3p": 0.19}}, "ground_state": {"method": "r²SCAN", "program": "our DFT code", "energy_above_hull_meV_per_atom": 87, "magnetic_order": "antiferromagnetic"}, "notes_on_the_results": {"notes": ["Part of Y 4d lies far down, among the s bands, which pull its lower mark down to −10.4 eV, and can pull its centre too, which comes out at −3.81 eV, so neither is given as a value.", "Within 1.5 eV of the Fermi level the density of states, per eV and atom and averaged over about 0.1 eV, is highest (0.80) at the lower end of that range. Within 1.5 eV of the Fermi level it is lowest (0.30) at +0.25 eV."]}, "run_times": {"this_property": ["Our DFT code, r²SCAN single point with density of states (20 atoms, 7×7×7 k-mesh, 12×12×12 k-mesh for the density of states, spin-polarised): 3.7 min on 16 vCPUs (AMD EPYC)."]}}